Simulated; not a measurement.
{"material": "Sn(100) on TiO₂(101) (rutile structure)", "family": "metal films on oxides and halides", "design": {"metal": "Sn(100)", "substrate": "TiO2(101)"}, "interface": "Sn(100) on TiO₂(101) (rutile structure)", "metal_structure": "β-tin", "model": "A clean film on a clean face, at 0 K. It is strained to a common cell with at least six of its atoms to a layer, and never to a smaller one or a multiple of that, even where the two lattices match, so it usually meets the face at many different sites. The work of adhesion is the work to part them, or twice the metal's surface energy if that is less. The contact angle follows from it by the Young–Dupré equation.", "method": "r²SCAN+rVV10 with PAW at 450 eV, in the DFT code. The learned potential PET-MAD searched for the face's reconstruction and the film's placing, and DFT relaxed the lowest that it found, with the ceramic's lower half held and the film's outer layers rigid. There is no dipole correction. Each material's crystal and surface energy, and an insulator's band edges, were calculated once beforehand, and aren't among this design's timed runs.", "check_against_measurements": {"summary": "The work of adhesion was compared with published wetting, mostly read at second hand (Harding 1970, Ogino 1973, Li 1992, Gladkikh 2015, and others). Nearly all is of liquid drops, whose works were divided by 0.78, the median ratio of the liquids' measured tensions to the calculated surface energies. On 46 pairs, changes were 0.73 J/m² off, against 0.84 for predicting none, but changes of substrate alone were no better than predicting none, and Fe, Co and Ni on silica came out about 1 J/m² too low. So the least change is supported only for a change of metal. A single contact angle, fitted to all pairs, does better, at 0.60. Pairs that reacted in the laboratory were left out, though some are allowed here, such as Ti on MgO. The angle was not scored, and the height and the barrier are unchecked. Three pairs that were found later, on Y₂O₃ and BaTiO₃, were missed by 0.4 to 0.6 J/m², and leave those figures nearly as they are. Only 16 of the listed crystals were compared, so the rest are unchecked, as are films of Sb, Bi and compounds.", "properties": {"work of adhesion": {"bar": "missed, with an error in a change of 0.73 J/m² where at most 0.45 was allowed, and 73% of signs right where 80% were needed", "least_change_taken_as_resolved": "0.8 J/m²"}}, "failed": {"a work of adhesion's change between two substrates": "an error in a change of 0.68 J/m², against a bar of 0.45 and 0.60 for predicting no change"}}, "warnings": ["A barrier below about 1 eV may be no barrier at all, since r²SCAN's Fermi level stops near its own conduction edge, which lies up to 0.8 eV below HSE06's.", "There is no Hubbard U, and no spin unless the metal is a magnet, so electrons that pass to the oxide's cations are poorly described."], "work_of_adhesion_J_per_m2": 0.49, "work_to_part_J_per_m2": 0.49, "work_to_part_before_sides_relax_J_per_m2": 0.77, "work_to_part_by_PET_MAD_J_per_m2": 0.27, "given_back_as_sides_relax_J_per_m2": {"film": 0.08, "ceramic": 0.19}, "contact_angle_degrees": 100, "metal_surface_energy_J_per_m2": 0.59, "ceramic_surface_energy_mean_of_both_faces_J_per_m2": 1.44, "first_layer_above_highest_ceramic_atom_angstrom": 2.38, "first_layer_to_nearest_ceramic_atom": {"Sn–O": {"least_angstrom": 2.23, "mean_angstrom": 2.87, "film_atoms": 16, "film_atoms_near_the_least": 6, "near_means_within_angstrom": 0.35}, "Sn–Ti": {"least_angstrom": 3.36, "mean_angstrom": 3.61, "film_atoms": 16, "film_atoms_near_the_least": 12, "near_means_within_angstrom": 0.35}}, "in_the_top_angstrom_of_a_cell_of_the_bare_face": "2 O and 2 Ti", "area_angstrom2": 149.9, "film_principal_strains": [0.0297, -0.0168], "angle_as_laid_between_film_shortest_in_plane_bond_and_face_shortest_repeat_degrees": 52.0, "k_mesh": [3, 2, 1], "electron_barrier_with_HSE06_edges_eV": 0.35, "ceramic_HSE06_gap_on_its_mesh_eV": 3.39, "barrier_range_over_the_middle_atoms_eV": 0.73, "barrier_definition": "The bulk's HSE06 conduction edge, lined up on the electrostatic potential at the slab's middle atoms, less the slab's r²SCAN+rVV10 Fermi level. The range is the span of those atoms' line-ups. That span is between single sites of a thin, relaxed slab, and isn't the mean's error. In 173 test designs the innermost atoms alone moved the mean by at most about 0.25 eV.", "bulk_HSE06_and_r2SCAN_edges_seconds_on_16_CPUs": 7, "structure_relaxed_by_PET_MAD": {"cell_angstrom": [[-10.903, 4.583, 0.0], [0.0, -13.75, 0.0], [0.0, 0.0, 31.242]], "elements": ["O", "O", "O", "O", "O", "O", "O", "O", "O", "O", "O", "O", "Ti", "Ti", "Ti", "Ti", "Ti", "Ti", "Ti", "Ti", "Ti", "Ti", "Ti", "Ti", "O", "O", "O", "O", "O", "O", "O", "O", "O", "O", "O", "O", "O", "O", "O", "O", "O", "O", "O", "O", "O", "O", "O", "O", "Ti", "Ti", "Ti", "Ti", "Ti", "Ti", "Ti", "Ti", "Ti", "Ti", "Ti", "Ti", "O", "O", "O", "O", "O", "O", "O", "O", "O", "O", "O", "O", "O", "O", "O", "O", "O", "O", "O", "O", "O", "O", "O", "O", "Ti", "Ti", "Ti", "Ti", "Ti", "Ti", "Ti", "Ti", "Ti", "Ti", "Ti", "Ti", "O", "O", "O", "O", "O", "O", "O", "O", "O", "O", "O", "O", "O", "O", "O", "O", "O", "O", "O", "O", "O", "O", "O", "O", "Ti", "Ti", "Ti", "Ti", "Ti", "Ti", "Ti", "Ti", "Ti", "Ti", "Ti", "Ti", "O", "O", "O", "O", "O", "O", "O", "O", "O", "O", "O", "O", "Sn", "Sn", "Sn", "Sn", "Sn", "Sn", "Sn", "Sn", "Sn", "Sn", "Sn", "Sn", "Sn", "Sn", "Sn", "Sn", "Sn", "Sn", "Sn", "Sn", "Sn", "Sn", "Sn", "Sn", "Sn", "Sn", "Sn", "Sn", "Sn", "Sn", "Sn", "Sn", "Sn", "Sn", "Sn", "Sn", "Sn", "Sn", "Sn", "Sn", "Sn", "Sn", "Sn", "Sn", "Sn", "Sn", "Sn", "Sn", "Sn", "Sn", "Sn", "Sn", "Sn", "Sn", "Sn", "Sn", "Sn", "Sn", "Sn", "Sn", "Sn", "Sn", "Sn", "Sn"], "positions_angstrom": [[-4.374, -5.907, 5.5], [-9.826, -5.907, 5.5], [-4.374, -1.323, 5.5], [-9.826, -1.323, 5.5], [-4.374, -10.49, 5.5], [-9.826, 3.26, 5.5], [-1.648, -5.552, 5.5], [-7.1, -5.552, 5.5], [-1.648, -0.968, 5.5], [-7.1, -0.968, 5.5], [-1.648, -10.135, 5.5], [-7.1, -10.135, 5.5], [-3.099, -9.409, 6.308], [-8.551, -9.409, 6.308], [-3.099, -4.825, 6.308], [-8.551, -4.825, 6.308], [-3.099, -0.242, 6.308], [-8.551, -0.242, 6.308], [-0.374, -6.633, 6.308], [-5.825, -6.633, 6.308], [-0.374, -2.05, 6.308], [-5.825, -2.05, 6.308], [-0.374, -11.216, 6.308], [-5.825, -11.216, 6.308], [-2.025, -7.781, 6.947], [-7.477, -7.781, 6.947], [-2.025, -3.198, 6.947], [-7.477, -3.198, 6.947], [-2.025, -12.364, 6.947], [-7.477, 1.386, 6.947], [-4.751, -8.261, 6.947], [-10.203, -8.261, 6.947], [-4.751, -3.677, 6.947], [-10.203, -3.677, 6.947], [-4.751, 0.906, 6.947], [-10.203, 0.906, 6.947], [-0.508, -5.957, 7.987], [-5.959, -5.957, 7.987], [-0.508, -1.374, 7.987], [-5.959, -1.374, 7.987], [-0.508, -10.54, 7.987], [-5.959, -10.54, 7.987], [-3.234, -5.501, 7.987], [-8.685, -5.501, 7.987], [-3.234, -0.918, 7.987], [-8.685, -0.918, 7.987], [-3.234, -10.084, 7.987], [-8.685, -10.084, 7.987], [-4.836, -9.01, 8.648], [-10.287, -9.01, 8.648], [-4.836, -4.426, 8.648], [-10.287, -4.426, 8.648], [-4.836, 0.157, 8.648], [-10.287, 0.157, 8.648], [-2.11, -7.032, 8.649], [-7.561, -7.032, 8.649], [-2.11, -2.449, 8.649], [-7.561, -2.449, 8.649], [-2.11, -11.615, 8.649], [-7.561, 2.135, 8.649], [-3.622, -7.772, 9.462], [-9.074, -7.772, 9.462], [-3.622, -3.189, 9.462], [-9.074, -3.189, 9.462], [-3.622, 1.395, 9.462], [-9.074, 1.395, 9.462], [-0.896, -8.27, 9.462], [-6.348, -8.27, 9.462], [-0.896, -3.686, 9.462], [-6.348, -3.686, 9.462], [-0.896, -12.853, 9.462], [-6.348, 0.897, 9.462], [-2.088, -5.99, 10.462], [-7.544, -5.98, 10.46], [-2.092, -1.397, 10.459], [-7.548, -1.408, 10.468], [-2.096, -10.572, 10.465], [-7.54, -10.572, 10.46], [-4.818, -5.47, 10.458], [-10.278, -5.473, 10.464], [-4.826, -0.89, 10.462], [-10.263, -0.897, 10.46], [-4.812, -10.062, 10.46], [-10.268, 3.696, 10.455], [-0.902, -9.317, 11.228], [-6.338, -9.298, 11.19], [-0.884, -4.718, 11.192], [-6.339, -4.739, 11.228], [-0.883, -0.155, 11.22], [-6.354, -0.152, 11.225], [-3.618, -6.725, 11.231], [-9.07, -6.707, 11.238], [-3.618, -2.128, 11.233], [-9.068, -2.165, 11.206], [-3.616, -11.328, 11.202], [-9.068, 2.438, 11.228], [-5.221, -7.785, 11.917], [-10.65, -7.804, 11.961], [-5.202, -3.219, 11.958], [-10.67, -3.219, 11.94], [-5.218, 1.366, 11.929], [-10.673, 1.383, 11.914], [-2.497, -8.26, 11.94], [-7.936, -8.247, 11.896], [-2.485, -3.668, 11.896], [-7.942, -3.668, 11.934], [-2.488, 0.917, 11.925], [-7.947, 0.908, 11.938], [-3.715, -5.952, 12.971], [-9.157, -5.97, 12.982], [-3.702, -1.388, 12.975], [-9.178, -1.422, 13.0], [-3.728, -10.589, 12.999], [-9.166, 3.217, 12.967], [-0.993, -5.496, 12.974], [-6.454, -5.476, 12.987], [-1.001, -0.891, 12.98], [-6.423, -0.899, 12.987], [-0.974, -10.07, 12.987], [-6.446, -10.08, 12.968], [-2.684, -8.999, 13.574], [-8.064, -8.967, 13.523], [-2.604, -4.386, 13.525], [-8.049, -4.358, 13.592], [-2.594, 0.219, 13.574], [-8.134, 0.166, 13.574], [-5.37, -7.09, 13.584], [-10.819, -7.058, 13.584], [-5.368, -2.471, 13.58], [-10.829, -2.475, 13.553], [-5.384, 2.113, 13.537], [-10.818, 2.082, 13.58], [-1.39, -7.804, 14.492], [-6.799, -7.863, 14.396], [-1.351, -3.264, 14.391], [-6.801, -3.239, 14.421], [-1.352, -12.413, 14.417], [-6.842, 1.374, 14.484], [-4.081, -8.215, 14.397], [-9.474, -8.181, 14.523], [-4.024, -3.59, 14.514], [-9.573, -3.646, 14.514], [-4.123, 0.924, 14.491], [-9.534, 0.954, 14.389], [-12.83, -10.003, 17.19], [-18.139, -7.507, 16.676], [-14.444, -12.639, 16.674], [-19.606, -10.198, 17.123], [-15.486, -15.441, 17.196], [-9.86, -17.629, 16.736], [-17.004, -18.378, 17.154], [-11.429, -20.388, 17.329], [-15.231, -8.372, 16.689], [-10.0, -10.838, 17.166], [-16.834, -11.098, 17.378], [-11.546, -13.72, 17.036], [-18.3, -14.582, 17.123], [-12.682, -16.554, 16.663], [-19.833, -17.16, 16.684], [-14.136, -19.316, 17.158], [-14.713, -6.81, 19.885], [-9.282, -9.106, 19.886], [-16.052, -9.581, 19.887], [-10.647, -11.994, 19.905], [-17.491, -12.624, 19.908], [-12.008, -14.837, 19.815], [-18.856, -15.481, 19.872], [-13.36, -17.63, 19.849], [-12.231, -8.49, 19.834], [-17.695, -6.258, 19.822], [-13.622, -11.388, 19.846], [-19.047, -9.046, 19.866], [-14.944, -14.19, 19.878], [-9.508, -16.502, 19.895], [-16.341, -17.097, 19.902], [-10.824, -19.249, 19.961], [-12.626, -9.296, 22.809], [-18.077, -7.005, 22.809], [-13.989, -12.161, 22.809], [-19.44, -9.869, 22.809], [-15.352, -15.026, 22.809], [-9.9, -17.317, 22.809], [-16.714, -17.89, 22.809], [-11.263, -20.182, 22.809], [-15.692, -8.867, 22.809], [-10.241, -11.158, 22.809], [-17.055, -11.731, 22.809], [-11.604, -14.023, 22.809], [-18.418, -14.596, 22.809], [-12.966, -16.888, 22.809], [-19.781, -17.46, 22.809], [-14.329, -19.752, 22.809], [-14.67, -6.718, 25.742], [-9.218, -9.01, 25.742], [-16.033, -9.583, 25.742], [-10.581, -11.874, 25.742], [-17.396, -12.447, 25.742], [-11.944, -14.739, 25.742], [-18.759, -15.312, 25.742], [-13.307, -17.604, 25.742], [-12.285, -8.58, 25.742], [-17.737, -6.288, 25.742], [-13.648, -11.445, 25.742], [-19.1, -9.153, 25.742], [-15.011, -14.309, 25.742], [-9.559, -16.601, 25.742], [-16.374, -17.174, 25.742], [-10.922, -19.466, 25.742]]}, "structure_relaxed_by_DFT": {"cell_angstrom": [[-10.903, 4.583, 0.0], [0.0, -13.75, 0.0], [0.0, 0.0, 31.242]], "elements": ["O", "O", "O", "O", "O", "O", "O", "O", "O", "O", "O", "O", "Ti", "Ti", "Ti", "Ti", "Ti", "Ti", "Ti", "Ti", "Ti", "Ti", "Ti", "Ti", "O", "O", "O", "O", "O", "O", "O", "O", "O", "O", "O", "O", "O", "O", "O", "O", "O", "O", "O", "O", "O", "O", "O", "O", "Ti", "Ti", "Ti", "Ti", "Ti", "Ti", "Ti", "Ti", "Ti", "Ti", "Ti", "Ti", "O", "O", "O", "O", "O", "O", "O", "O", "O", "O", "O", "O", "O", "O", "O", "O", "O", "O", "O", "O", "O", "O", "O", "O", "Ti", "Ti", "Ti", "Ti", "Ti", "Ti", "Ti", "Ti", "Ti", "Ti", "Ti", "Ti", "O", "O", "O", "O", "O", "O", "O", "O", "O", "O", "O", "O", "O", "O", "O", "O", "O", "O", "O", "O", "O", "O", "O", "O", "Ti", "Ti", "Ti", "Ti", "Ti", "Ti", "Ti", "Ti", "Ti", "Ti", "Ti", "Ti", "O", "O", "O", "O", "O", "O", "O", "O", "O", "O", "O", "O", "Sn", "Sn", "Sn", "Sn", "Sn", "Sn", "Sn", "Sn", "Sn", "Sn", "Sn", "Sn", "Sn", "Sn", "Sn", "Sn", "Sn", "Sn", "Sn", "Sn", "Sn", "Sn", "Sn", "Sn", "Sn", "Sn", "Sn", "Sn", "Sn", "Sn", "Sn", "Sn", "Sn", "Sn", "Sn", "Sn", "Sn", "Sn", "Sn", "Sn", "Sn", "Sn", "Sn", "Sn", "Sn", "Sn", "Sn", "Sn", "Sn", "Sn", "Sn", "Sn", "Sn", "Sn", "Sn", "Sn", "Sn", "Sn", "Sn", "Sn", "Sn", "Sn", "Sn", "Sn"], "positions_angstrom": [[-4.374, -5.907, 5.5], [-9.826, -5.907, 5.5], [-4.374, -1.323, 5.5], [-9.826, -1.323, 5.5], [-4.374, -10.49, 5.5], [-9.826, 3.26, 5.5], [-1.648, -5.552, 5.5], [-7.1, -5.552, 5.5], [-1.648, -0.968, 5.5], [-7.1, -0.968, 5.5], [-1.648, -10.135, 5.5], [-7.1, -10.135, 5.5], [-3.099, -9.409, 6.308], [-8.551, -9.409, 6.308], [-3.099, -4.825, 6.308], [-8.551, -4.825, 6.308], [-3.099, -0.242, 6.308], [-8.551, -0.242, 6.308], [-0.374, -6.633, 6.308], [-5.825, -6.633, 6.308], [-0.374, -2.05, 6.308], [-5.825, -2.05, 6.308], [-0.374, -11.216, 6.308], [-5.825, -11.216, 6.308], [-2.025, -7.781, 6.947], [-7.477, -7.781, 6.947], [-2.025, -3.198, 6.947], [-7.477, -3.198, 6.947], [-2.025, -12.364, 6.947], [-7.477, 1.386, 6.947], [-4.751, -8.261, 6.947], [-10.203, -8.261, 6.947], [-4.751, -3.677, 6.947], [-10.203, -3.677, 6.947], [-4.751, 0.906, 6.947], [-10.203, 0.906, 6.947], [-0.508, -5.957, 7.987], [-5.959, -5.957, 7.987], [-0.508, -1.374, 7.987], [-5.959, -1.374, 7.987], [-0.508, -10.54, 7.987], [-5.959, -10.54, 7.987], [-3.234, -5.501, 7.987], [-8.685, -5.501, 7.987], [-3.234, -0.918, 7.987], [-8.685, -0.918, 7.987], [-3.234, -10.084, 7.987], [-8.685, -10.084, 7.987], [-4.836, -9.01, 8.648], [-10.287, -9.01, 8.648], [-4.836, -4.426, 8.648], [-10.287, -4.426, 8.648], [-4.836, 0.157, 8.648], [-10.287, 0.157, 8.648], [-2.11, -7.032, 8.649], [-7.561, -7.032, 8.649], [-2.11, -2.449, 8.649], [-7.561, -2.449, 8.649], [-2.11, -11.615, 8.649], [-7.561, 2.135, 8.649], [-3.622, -7.772, 9.462], [-9.074, -7.772, 9.462], [-3.622, -3.189, 9.462], [-9.074, -3.189, 9.462], [-3.622, 1.395, 9.462], [-9.074, 1.395, 9.462], [-0.896, -8.27, 9.462], [-6.348, -8.27, 9.462], [-0.896, -3.686, 9.462], [-6.348, -3.686, 9.462], [-0.896, -12.853, 9.462], [-6.348, 0.897, 9.462], [-2.088, -5.996, 10.429], [-7.542, -5.984, 10.433], [-2.088, -1.4, 10.426], [-7.54, -1.414, 10.435], [-2.087, -10.571, 10.425], [-7.538, -10.578, 10.424], [-4.82, -5.466, 10.434], [-10.272, -5.47, 10.436], [-4.822, -0.889, 10.427], [-10.256, -0.897, 10.429], [-4.805, -10.054, 10.426], [-10.264, 3.698, 10.423], [-0.908, -9.31, 11.227], [-6.345, -9.293, 11.187], [-0.881, -4.718, 11.191], [-6.36, -4.727, 11.241], [-0.884, -0.143, 11.212], [-6.365, -0.144, 11.22], [-3.634, -6.731, 11.218], [-9.076, -6.711, 11.244], [-3.624, -2.136, 11.217], [-9.062, -2.185, 11.215], [-3.616, -11.329, 11.198], [-9.075, 2.421, 11.222], [-5.225, -7.78, 11.908], [-10.65, -7.798, 11.956], [-5.208, -3.209, 11.947], [-10.673, -3.213, 11.924], [-5.216, 1.375, 11.896], [-10.679, 1.391, 11.897], [-2.5, -8.268, 11.93], [-7.94, -8.252, 11.882], [-2.492, -3.676, 11.876], [-7.947, -3.683, 11.938], [-2.487, 0.916, 11.904], [-7.949, 0.897, 11.922], [-3.705, -5.946, 12.946], [-9.151, -5.964, 12.975], [-3.69, -1.379, 12.949], [-9.171, -1.417, 12.978], [-3.723, -10.588, 12.982], [-9.153, 3.216, 12.937], [-0.989, -5.504, 12.949], [-6.438, -5.487, 12.976], [-0.995, -0.898, 12.957], [-6.407, -0.889, 12.974], [-0.97, -10.078, 12.973], [-6.439, -10.091, 12.935], [-2.679, -9.011, 13.58], [-8.074, -8.987, 13.52], [-2.628, -4.403, 13.511], [-8.06, -4.369, 13.641], [-2.607, 0.202, 13.562], [-8.133, 0.153, 13.583], [-5.376, -7.072, 13.588], [-10.82, -7.047, 13.597], [-5.361, -2.447, 13.577], [-10.83, -2.461, 13.548], [-5.379, 2.123, 13.516], [-10.832, 2.11, 13.576], [-1.382, -7.814, 14.463], [-6.778, -7.899, 14.37], [-1.341, -3.278, 14.355], [-6.791, -3.219, 14.394], [-1.346, -12.43, 14.392], [-6.842, 1.396, 14.44], [-4.067, -8.198, 14.372], [-9.47, -8.204, 14.497], [-4.013, -3.57, 14.48], [-9.571, -3.622, 14.498], [-4.126, 0.911, 14.449], [-9.532, 0.961, 14.348], [-12.835, -9.94, 17.122], [-18.171, -7.507, 16.612], [-14.381, -12.636, 16.66], [-19.57, -10.196, 16.932], [-15.488, -15.434, 17.047], [-9.895, -17.653, 16.761], [-17.036, -18.391, 17.033], [-11.44, -20.326, 17.07], [-15.288, -8.378, 16.659], [-10.09, -10.977, 16.944], [-16.818, -11.121, 17.243], [-11.515, -13.736, 16.822], [-18.363, -14.737, 16.718], [-12.687, -16.538, 16.628], [-19.881, -17.279, 16.694], [-14.186, -19.302, 17.032], [-14.744, -6.825, 19.728], [-9.253, -9.08, 19.786], [-16.04, -9.629, 19.768], [-10.592, -11.947, 19.732], [-17.481, -12.629, 19.786], [-11.969, -14.805, 19.633], [-18.792, -15.384, 19.599], [-13.318, -17.64, 19.729], [-12.166, -8.355, 19.675], [-17.684, -6.175, 19.691], [-13.571, -11.299, 19.758], [-19.014, -9.027, 19.681], [-14.894, -14.121, 19.728], [-9.48, -16.452, 19.776], [-16.268, -17.012, 19.746], [-10.803, -19.258, 19.771], [-12.618, -9.293, 22.677], [-18.069, -7.001, 22.677], [-13.98, -12.157, 22.677], [-19.432, -9.866, 22.677], [-15.343, -15.022, 22.677], [-9.892, -17.314, 22.677], [-16.706, -17.886, 22.677], [-11.255, -20.178, 22.677], [-15.684, -8.863, 22.677], [-10.232, -11.155, 22.677], [-17.047, -11.728, 22.677], [-11.595, -14.019, 22.677], [-18.41, -14.592, 22.677], [-12.958, -16.884, 22.677], [-19.773, -17.457, 22.677], [-14.321, -19.749, 22.677], [-14.662, -6.715, 25.61], [-9.21, -9.006, 25.61], [-16.025, -9.579, 25.61], [-10.573, -11.871, 25.61], [-17.388, -12.444, 25.61], [-11.936, -14.736, 25.61], [-18.751, -15.308, 25.61], [-13.299, -17.6, 25.61], [-12.277, -8.577, 25.61], [-17.728, -6.285, 25.61], [-13.64, -11.441, 25.61], [-19.091, -9.15, 25.61], [-15.003, -14.306, 25.61], [-9.551, -16.598, 25.61], [-16.366, -17.17, 25.61], [-10.914, -19.462, 25.61]]}, "run_times": ["search of a film's placings with PET-MAD (208 atoms): 231 s on 16 vCPUs (AMD EPYC).", "r²SCAN+rVV10 relaxation of a slab, 5 runs (64 to 208 atoms): 71 to 1,208 s each on 16 vCPUs (AMD EPYC).", "r²SCAN+rVV10 levels of a slab (208 atoms): 196 s on 16 vCPUs (AMD EPYC)."]}